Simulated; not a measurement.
{"formula": "KUAu2Sb2", "space_group": "P-3m1", "property": "band gap", "method": {"name": "HSE06, without phonons or spin–orbit coupling", "program": "dft", "known_error": "In our tests HSE06 closed several narrow gaps, of up to 0.3 eV, and an optical one of 0.75 eV. A zero can also be false where the real crystal has a lower symmetry."}, "notes": ["The run keeps the crystal's symmetry, so it could miss a gap that needs orbitals or charges to order.", "The remaining notes are on the crystal's structure and ground state.", "A partly filled 5f shell has several states in r²SCAN, and a calculation can end in one that is up to 0.1 eV per atom above the lowest, with another gap and another ranking of the magnetic orders. In our tests, r²SCAN's volumes for metals with moments on uranium ran from 4% too small to 7% too large.", "DFT can miss strong correlation in the 5f bands of uranium, so the real states at the Fermi level may be quite different.", "r²SCAN+rVV10 can give a metal moments that are too large, or that the real one lacks, and can choose the wrong order."], "caution": "The crystal's structure or ground state is in some doubt; see the notes after the results.", "values": {"band_gap_eV": 0.0}, "structure": {"cell": {"a": 4.629, "c": 9.076}, "sites": [["K", "1a", 0, 0, 0], ["U", "1b", 0, 0, 0.5], ["Au", "2d", "1/3", "2/3", 0.3188], ["Sb", "2d", "1/3", "2/3", 0.7346]], "relaxed_in": "r²SCAN+rVV10", "starting_structure": "a calculated one from the Alexandria database"}, "ground_state": {"method": "r²SCAN+rVV10", "program": "dft", "energy_above_hull_meV_per_atom": 0, "band_gap_eV": 0.0, "band_gap_with_spin_orbit_eV": 0.0, "magnetic_order": "antiferromagnetic"}, "notes_on_the_results": {"notes": ["The remaining notes are on the crystal's structure and ground state.", "The ground state's moments on uranium are the spins alone, without the orbital moments that spin–orbit coupling brings. The real moments on uranium, and their order, may be quite different, and in many such metals they vanish.", "In its magnetic order, a distortion strains the crystal by up to 0.2%, which is averaged out in the structure that is given.", "Spin–orbit coupling takes the ground state's density of states at the Fermi level from 0.19 to 0.25 per eV per atom."]}, "run_times": {"this_property": ["HSE06 single point with band energies (12 atoms, 48 k-points, bands at 8 k-points, spin-polarised): 15 min on 16 vCPUs (Intel Xeon).", "HSE06 single point with band energies, 3 runs (12 atoms, 48 k-points, bands at 8 k-points, spin-polarised): 7.2 to 16 min each on 32 vCPUs, summing to 31 min.", "PBEsol+U single point, 3 runs (12 atoms, 8 k-points, spin-polarised): 11 to 22 s each on 4 vCPUs (Intel Xeon), summing to 52 s.", "PBEsol+U search for the lowest filling of the orbitals (12 atoms, 8 k-points, spin-polarised, light settings): 18 s on 4 vCPUs (Intel Xeon).", "HSE06 single point with band energies, with its SCF unconverged (12 atoms, 48 k-points, bands at 8 k-points, spin-polarised): 78 s on 32 vCPUs (AMD EPYC).", "Together these used 21 vCPU-hours."]}}